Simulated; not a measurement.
{"series": "Permittivity and gap: perovskite CaTiO₃ with 4 K for Ca and 4 M for Ti in 8 formula units, with its cations in a quasi-random order, stress-free", "what_changes": "M", "about": "These values are gathered from the members' own records, and the series may have further members that aren't given here. A pair of members is compared in the methods that have both. The methods disagree on it if two put it in opposite orders, each by more than any stated margin, and it's otherwise too close to tell if one is within that margin. Signs are counted likewise. A percentage is null where the mean size is within the margin. Agreement between methods doesn't show that they're right.", "quantities": [{"quantity": "1000 over the mean static permittivity", "methods_and_checks": ["DFT in VASP at 0 K, in small ordered cells, from structures that the learned potential PET-MAD proposed. Each functional has its own relaxations. A ferroelectric cell's permittivity is that of one frozen domain. So a dopant or strain that makes it more polar can lower it here, and yet raise it at room temperature, by bringing the Curie point nearer. No such permittivity has a check against measurements. Of the checks against measurements that bear on such cells, r²SCAN+rVV10 passed 2 and missed 3, as the members' records say. It missed the check of changes with doping and alloying. A doped cell is one arrangement in one shape of cell, either of which can decide the sign of a change. Undoped CaTiO₃'s permittivity in r²SCAN+rVV10 is about 290 to 590 along its axes, against a measured 170 at room temperature (quoted by Železný and others)."], "members": [{"member": "Nb", "note": "As the cell repeats, its added K and Nb atoms form an endless network of sites under 4 Å apart. Its own record lists a doubt."}, {"member": "Ta", "note": "As the cell repeats, its added K and Ta atoms form an endless network of sites under 4 Å apart. Its own record lists a doubt."}]}, {"quantity": "the permittivity between fields of ±1 MV/cm along the most polarisable axis", "methods_and_checks": ["DFT in VASP at 0 K, in small ordered cells, from structures that the learned potential PET-MAD proposed. Each functional has its own relaxations. Of the checks against measurements that bear on such cells, r²SCAN+rVV10 passed none and missed 1, as the members' records say. A doped cell is one arrangement in one shape of cell, either of which can decide the sign of a change."], "members": [{"member": "Nb", "note": "As the cell repeats, its added K and Nb atoms form an endless network of sites under 4 Å apart. Its own record lists a doubt."}, {"member": "Ta", "note": "As the cell repeats, its added K and Ta atoms form an endless network of sites under 4 Å apart. The field switches it in PBEsol. Its own record lists a doubt."}]}, {"quantity": "the gap, in eV", "methods_and_checks": ["DFT in VASP at 0 K, in small ordered cells, from structures that the learned potential PET-MAD proposed. Each functional has its own relaxations, but for the hybrids and any G₀W₀, which are on the r²SCAN+rVV10 structures. Of the checks against measurements that bear on such cells, HSE06 passed 1 and missed none, as the members' records say. A doped cell is one arrangement in one shape of cell, either of which can decide the sign of a change."], "members": [{"member": "Nb", "note": "As the cell repeats, its added K and Nb atoms form an endless network of sites under 4 Å apart. Its own record lists a doubt.", "r²SCAN+rVV10": 2.35, "PBEsol": 1.94, "LDA": 1.96, "HSE06": 3.36, "dielectric-dependent hybrid": 3.44}, {"member": "Ta", "note": "As the cell repeats, its added K and Ta atoms form an endless network of sites under 4 Å apart. Its own record lists a doubt.", "r²SCAN+rVV10": 2.63, "PBEsol": 2.28, "LDA": 2.23, "HSE06": 3.71, "dielectric-dependent hybrid": 3.82}], "agreement": {"margin": 0.02, "all methods": {"on_each_member's_sign": {"agree": 2, "disagree": 0}, "on_each_pair's_order": {"agree": 1, "disagree": 0}}, "PBEsol against r²SCAN+rVV10": {"on_each_member's_sign": {"agree": 2, "disagree": 0}, "on_each_pair's_order": {"agree": 1, "disagree": 0}, "mean_difference": -0.38, "mean_absolute_difference_as_percent_of_the_mean_size": 15.3, "mean_absolute_difference_in_changes_between_members_as_percent_of_their_mean_size": 21.4}, "LDA against r²SCAN+rVV10": {"on_each_member's_sign": {"agree": 2, "disagree": 0}, "on_each_pair's_order": {"agree": 1, "disagree": 0}, "mean_difference": -0.395, "mean_absolute_difference_as_percent_of_the_mean_size": 15.9, "mean_absolute_difference_in_changes_between_members_as_percent_of_their_mean_size": 3.6}, "HSE06 against r²SCAN+rVV10": {"on_each_member's_sign": {"agree": 2, "disagree": 0}, "on_each_pair's_order": {"agree": 1, "disagree": 0}, "mean_difference": 1.04, "mean_absolute_difference_as_percent_of_the_mean_size": 42.0, "mean_absolute_difference_in_changes_between_members_as_percent_of_their_mean_size": 25.0}, "dielectric-dependent hybrid against r²SCAN+rVV10": {"on_each_member's_sign": {"agree": 2, "disagree": 0}, "on_each_pair's_order": {"agree": 1, "disagree": 0}, "mean_difference": 1.14, "mean_absolute_difference_as_percent_of_the_mean_size": 45.8, "mean_absolute_difference_in_changes_between_members_as_percent_of_their_mean_size": 35.7}}}]}